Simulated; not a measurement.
{"formula": "K6TlBr8", "space_group": "P-31m", "property": "band gap", "method": {"name": "HSE06, without phonons or spin–orbit coupling, but for the values that name the coupling", "program": "dft", "known_error": "We have no test on such magnets, and in our tests on 44 magnetic insulators of 3d metals HSE06 missed the measured gap by 0.7 eV on average."}, "notes": ["Whether the gap is direct is judged in the zone of the magnetic cell, which is twice as large as the crystal's primitive cell and folds its bands.", "That is with the moments along c, and is only an estimate, since a magnet's band edges may be other states in the two methods.", "The remaining notes are on the crystal's structure and ground state.", "r²SCAN+rVV10 can choose the wrong magnetic order, or give one to a crystal that really has none."], "caution": "The crystal's structure or ground state is in some doubt; see the notes after the results.", "structure": {"cell": {"a": 9.58, "c": 6.607}, "sites": [["K", "6k", 0.3758, 0, 0.2812], ["Tl", "1a", 0, 0, 0], ["Br", "2d", "1/3", "2/3", 0.5], ["Br", "6k", 0.2738, 0, 0.778]], "relaxed_in": "r²SCAN+rVV10", "starting_structure": "a calculated one from the Alexandria database"}, "values": {"band_gap_eV": 0.79, "gap_type": "indirect, but nearly direct", "least_direct_gap_eV": 0.81, "band_gap_with_spin_orbit_eV": 0.79, "sizes_of_the_largest_moments_within_atomic_spheres_μB": {"Tl": 0.27}}, "ground_state": {"method": "r²SCAN+rVV10", "program": "dft", "energy_above_hull_meV_per_atom": 70, "band_gap_eV": 0.34, "band_gap_with_spin_orbit_eV": 0.33, "magnetic_order": "antiferromagnetic"}, "notes_on_the_results": {"notes": ["Spin–orbit coupling doesn't change the gap in r²SCAN+rVV10 on this structure, and so is taken not to change HSE06's.", "The coupling changes the ground state's gap by at most a third, and on average narrows its direct gaps by under a third of the least one, so the bands are taken not to be inverted by it.", "The remaining notes are on the crystal's structure and ground state.", "By the formula's charges, its Tl has a partly filled s shell, so in the real crystal those ions may split into two valences, and have no moments. In our tests the lowest forms of BaBiO₃, SrBiO₃ and BiO₂ had two Bi sites and no moments."]}, "run_times": {"this_property": ["HSE06 single point with band energies (30 atoms, 12 k-points, bands at 3 k-points, spin-polarised): 2.6 min on 32 vCPUs (Intel Xeon)."]}}